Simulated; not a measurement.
{"formula": "Sc4FeBi", "space_group": "C2/c", "property": "magnetic ground state among collinear orders", "method": {"name": "r²SCAN", "program": "dft", "known_error": "On metals of V to Ni other than oxides and halides in our tests, it told rightly whether a magnet has a net moment or is an antiferromagnet in 82 of 96, made strong magnets' net moments 14% too large on average, and gave moments to 13 of 22 that have no magnetic order. Its competing phases and elements may have used any of our builds. Put on one zero, their energies agreed within 0.13 meV per atom in nine of ten, but about one magnetic run in fifty ended in another state."}, "notes": ["The moments are spins alone, and a site's is that within a sphere whose radius is about 0.4 of its atom's shortest bond.", "A label such as Sc1 counts that element's sites, in the structure's order.", "The values with spin–orbit coupling rest on a further run, with no atom moved and the spins started along c. All the others leave it out.", "Moments that are too large can reverse the polarisation's sign, as they do in iron.", "r²SCAN puts the magnetic metals Cr, Fe and Co too low in energy beside many of their compounds, so one that has been made can seem unstable, most of all where that element is among its competing phases.", "In our tests r²SCAN made most magnetic metals' net moments too large, a few by over half. A weak moment can be several times too large, and even a large one may not be real."], "caution": "Some of these results are doubtful; see the notes after them.", "structure": {"cell": {"a": 8.355, "b": 12.643, "c": 5.585, "beta": 112.22}, "sites": [["Sc", "8f", 0.106, 0.1666, 0.0643], ["Sc", "8f", 0.2258, 0.4268, 0.3555], ["Fe", "4e", 0, 0.9996, 0.25], ["Bi", "4e", 0, 0.6276, 0.25]], "relaxed_in": "r²SCAN", "starting_structure": "a calculated one from the Alexandria database"}, "values": {"magnetic_order": "ferrimagnetic", "kind_of_order_is_decided_in_this_method": true, "net_moment_μB_per_formula_unit": 0.84, "magnetisation_T": 0.071, "site_moments_μB": {"Sc1": 0.32, "Sc2": 0.37, "Fe": -1.93}, "spin_polarisation_at_fermi_level_percent": -17, "with_spin_orbit": {"sizes_of_spin_moments_μB": {"Sc": 0.34, "Fe": 1.92}, "net_spin_moment_μB_per_formula_unit": 0.84}, "without_it_on_the_same_k_points": {"sizes_of_spin_moments_μB": {"Sc": 0.34, "Fe": 1.92}, "net_spin_moment_μB_per_formula_unit": 0.84}, "list_of_orders": [{"order": "parallel spins on Fe", "energy_meV_per_magnetic_atom": 0}, {"order": "spins opposed in none of the Fe–Fe pairs at 2.79 Å and all at 7.50 Å", "energy_meV_per_magnetic_atom": 11.5}, {"order": "spins opposed in none of the Fe–Fe pairs at 2.79 Å and 3/4 at 7.50 Å", "energy_meV_per_magnetic_atom": 23}, {"order": "spins opposed in none of the Fe–Fe pairs at 2.79 Å and half at 7.50 Å", "energy_meV_per_magnetic_atom": 33}, {"order": "spins opposed in all of the Fe–Fe pairs at 2.79 Å and half at 7.50 Å", "energy_meV_per_magnetic_atom": 161}]}, "ground_state": {"method": "r²SCAN", "program": "dft", "energy_above_hull_meV_per_atom": 62}, "notes_on_the_results": {"notes": ["By their coarse meshes of k-points, the list's energies can be several meV off.", "The polarisation is averaged over about 0.1 eV, and is negative since it favours the minority spin.", "The largest moments, on Fe, are outweighed by an opposed spin that is spread over the other atoms and between them.", "This is the lowest state found from 17 collinear starts. The list's distances and energies, per Fe, are from rougher runs with fewer k-points, on the structure relaxed from parallel spins. With the two compared states relaxed and with the full k-points, the best other state whose large spins aren't parallel lies 7.6 meV per Fe higher. The list leaves out further states, from +97 up."]}}